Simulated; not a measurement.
{"fragment": "CH2NH2", "formula": "CH4N", "face": "ScSi(010)", "about": "Part of a network of reactions for the thermal atomic layer deposition of ScSi on itself. The slab was cut from the crystal at rev-vdW-DF2's lattice (a = 3.975, b = 9.870, c = 3.658 Å), and is 7.6 Å thick, with its lowest 50% of atoms held and Sc and Si outermost. In rev-vdW-DF2 it had the lowest surface energy of 26 endings of 9 low-index faces that aren't polar, each in its smallest cell, at chemical potentials midway between those of the film's equilibria with its two neighbouring solids. In rev-vdW-DF2's tests of this slab with Cl, CO and an adatom, a finer k-mesh than the energies' moved an energy of adsorption by up to 0.01 eV (0.6%), a wider cell (where the site was the same) by 0.007 eV (0.3%), and more held layers by 0.02 eV (1.1%), where the percentages are of those energies' mean size. Its low work function can bring the program's warning of density in the vacuum, but 7.5 Å more vacuum moved the energies of HN(CH₃)₂, CH₃ and Br by at most 0.001 eV (0.1% of their binding).", "method": "Plane-wave PAW DFT. rev-vdW-DF2 made the structures and vibrations, from starts that learned potentials proposed, and r²SCAN+rVV10, optB88-vdW and RPBE are single points on those structures. optB88-vdW is close kin to rev-vdW-DF2, so their agreement shows little, and RPBE has no dispersion, so it binds large fragments too weakly. A star marks what is adsorbed. Each fragment is alone in its cell on a clean face, where a film that grows is crowded and rough. Energies are electronic, with no zero-point energy unless they say so. The slab is Sc32Si32, with its lowest 32 atoms held, in a cell of 1.16 nm² by 25 Å, with a dipole correction. Its k-mesh is 2×2 shifted for structures and 3×3 for energies, which are extrapolated from a Gaussian smearing of 0.2 eV. Each energy had a search for lower electronic states. rev-vdW-DF2's also tested for a magnet, and the other methods have spin only where it found one. Free molecules and solids were relaxed in rev-vdW-DF2 too, in cells and meshes of their own, and each method has one cutoff for them and the slab. Atoms count as bonded within 1.22 times the sum of their covalent radii plus 0.1 Å, and hollows of different stacking aren't told apart. Wavenumbers are with the slab held still, so by the reduced mass the stretch of a bond to one of its atoms is too low, by up to about half where that atom is much the lighter.", "search": "The learned potential PET-MAD relaxed 40 starts, which were made by docking it at random sites. It then tried 16 changes to the lowest. Another learned potential relaxed 96 more starts. DFT relaxed 4 of the proposed structures.", "known_errors": ["Against 9 binding energies of H, O and small molecules on Ru, Rh and Ir, derived from measurements, the mean absolute error was 0.33 eV (29% of the mean size) in rev-vdW-DF2, 0.49 (43%) in r²SCAN+rVV10, 0.33 (29%) in optB88-vdW and 0.29 (25%) in RPBE. In rev-vdW-DF2, all of them were too strong. RPBE's error is mostly that of NH₃ and two alkanes, which it binds too weakly or not at all. In rev-vdW-DF2, 7 differences between them of over 0.2 eV (0.61 on average) were 25% off, and 100% had the right sign. So rev-vdW-DF2 missed our pass mark (0.2 eV and 25%, with differences under 50% off and 85% right in sign). Trends between faces are barely tested. No measured case had a halogen, a precursor or a large ligand, or was on Mo or a compound.", "A random 75 early fragments were searched again, about three times as hard and from another seed. In rev-vdW-DF2 that found a state over 0.1 eV lower (3% of a mean formation energy) in 6 of them, by at most 0.8 eV. The larger ones among them had had about 50 to 65 starts on PET-MAD, where later ones have 112."], "formation_energy_eV": {"reaction": "CH4(g) + NH3(g) → CH2NH2* + 1.5 H2(g)", "rev-vdW-DF2": 0.33, "r²SCAN+rVV10": 0.39, "optB88-vdW": 0.23, "RPBE": 0.99, "range": "0.76 eV, 157% of their mean size (0.16 eV without RPBE)", "signs": "agree"}, "in_rev-vdW-DF2": {"bonded": "C to 1 Sc; N to 1 Sc", "bonds_to_the_slab_Å": {"C1–Sc(s)": [2.33], "N4–Sc(s)": [2.29]}, "own_bonds_Å": {"C1–H2": 1.11, "C1–H3": 1.1, "C1–N4": 1.51, "N4–H5": 1.03, "N4–H6": 1.03}, "bader_charge_e": -0.66, "bader_charges_e": {"C1": -0.15, "H2": -0.05, "H3": -0.04, "N4": -1.07, "H5": 0.33, "H6": 0.33}, "work_function_eV": {"clean": 2.93, "with_it": 2.86}, "d_band_centre_of_the_bonded_atoms_when_clean_eV": 1.38, "largest_move_of_a_slab_atom_Å": 0.19, "wavenumbers_cm-1": "94 113 169 297 310 400 466 875 978 996 1141 1257 1394 1540 2835 2929 3286 3354", "poses_and_their_eV_above_it_on_the_structures_mesh": [["C to 1 Sc; N to 1 Sc", 0.0], ["C to 2 Sc; N to 1 Sc", 0.0], ["C to 1 Sc; N to 1 Sc", 0.24]], "structure_Å": "C1 0.00 0.00 2.19; H2 -0.08 0.81 2.95; H3 0.85 -0.64 2.50; N4 -1.24 -0.86 2.25; H5 -1.28 -1.44 3.10; H6 -2.05 -0.24 2.30; Sc(s) 0.72 0.89 0.16; Sc(s) -1.62 -1.67 0.14"}, "run_times": ["a search for a fragment's poses with the learned potential PET-MAD (70 atoms): 208 s on 16 vCPUs (Intel Xeon).", "relaxations with a learned potential, and not DFT (70 atoms): 10 s on one shared H100.", "rev-vdW-DF2 relaxation of a slab, 5 runs (64 to 70 atoms): 63 to 129 s each on 16 vCPUs (Intel Xeon).", "rev-vdW-DF2 single point on a slab, with a search for lower electronic states, 4 runs (64 to 70 atoms): 26 to 242 s each on 16 vCPUs (AMD EPYC, Intel Xeon).", "r²SCAN+rVV10 single point on a slab, with a search for lower electronic states, 2 runs (64 to 70 atoms): 99 to 154 s each on 16 vCPUs (AMD EPYC).", "optB88-vdW single point on a slab, with a search for lower electronic states, 2 runs (64 to 70 atoms): 34 to 130 s each on 16 vCPUs (AMD EPYC, Intel Xeon).", "RPBE single point on a slab, with a search for lower electronic states, 2 runs (64 to 70 atoms): 22 to 48 s each on 16 vCPUs (AMD EPYC, Intel Xeon).", "rev-vdW-DF2 force constants of an adsorbate by finite differences in the DFT code (70 atoms): 768 s on 16 vCPUs (Intel Xeon)."]}